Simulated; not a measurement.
{"formula": "CeOs4B4", "space_group": "P4_2/n", "property": "lattice thermal conductivity", "of": {"temperature_K": 600}, "method": {"name": "the phonons' Boltzmann equation with three-phonon, four-phonon and isotope scattering but none by electrons or spins, and wave-like tunnelling between branches, on forces from r²SCAN", "program": "The DFT code, phono3py 4.13 and FourPhonon 1.3, with our own scripts for the force constants", "known_error": "In our test of r²SCAN near 300 K on 44 crystals that are bonded in three dimensions, it lay typically 13% above single crystals' measured values and 50% above polycrystals', and one in ten was off by a factor of 2. None of those was a metal or a magnet, or held hydrogen."}, "notes": ["The crystal is taken as perfectly ordered, and any mixing of its elements on one kind of site, as in a solid solution, would usually lower the conductivity, and greatly if their masses differ widely.", "The conductivity is a mean over directions, for the perfect lattice as it is at 0 K, whether or not that survives to this temperature.", "The force constants were fitted to the forces in 40 randomly displaced supercells, without the long-range forces of Born charges, which need a gap.", "The forces are those of the antiferromagnetic state that was calculated, at 0 K. Heat that the spins carry is left out, and so is their scattering of phonons. That scattering would lower the lattice's part, above all where the spins are disordered.", "In r²SCAN the crystal has no gap, or one of under 0.1 eV. Heat that electrons carry, which is most of a good metal's, is left out, and so is their scattering of phonons. In our test, InAs, InSb and black phosphorus, whose calculated gaps are under 0.1 eV, came within 13% of their measured conductivities. Cu, TiC and θ-TaN came within 15% of the lattice's part in published calculations that have that scattering, but W was 4 times as high. Al was about 2 to 3.5 times as high as published even without it. TiN, HfN, TaC and NbC, which were checked for their high values, were 4 to 9 times as high as published lattice parts.", "The strongest bonds set the cubic forces' share, which says little of a loosely held atom.", "The carriers' medians are weighted by the heat that each mode carries, and that of the free path needn't be the product of the other two. These medians follow whichever modes still carry the heat, so more scattering can raise them.", "Branches are counted from the lowest at each wavevector.", "The phonons' mesh has 539 wavevectors, and a listed mode's share of the heat is that of all its equivalent wavevectors together. The modes nearest Γ also stand for the longer waves that the mesh misses, so their shares, and those of the lowest frequencies, depend on the mesh.", "Tunnelling between branches is in the conductivity, and is left out of the shares of the heat and of the medians.", "The heat capacity and the diffusivity too are the vibrations' alone.", "The supercells' electrons are smeared by 0.2 eV, which weakens any anomaly that comes from the Fermi surface.", "Wavevectors q are in the reciprocal axes of the conventional cell.", "The values leave out spin–orbit coupling.", "The remaining notes are on the crystal's structure and ground state.", "r²SCAN leaves the 4f electron of trivalent Ce at the Fermi level, which can make an insulator a metal. A partly filled 4f shell has several states in r²SCAN, and a calculation can end in one that is up to 0.1 eV per atom above the lowest.", "In our tests on intermetallic compounds and pnictides of trivalent Ce, HSE06 closed so narrow a gap in about half, and widened it in most others. So the gap in r²SCAN can be too wide as well as too narrow, and the crystal may be a metal.", "r²SCAN can choose the wrong magnetic order, or give one to a crystal that really has none."], "caution": "Some of these results are doubtful; see the notes after them.", "values": {"conductivity_W_per_m_K": 7.6, "conductivity_by_axis_W_per_m_K": {"a": 5.8, "b": 5.8, "c": 11}, "isotopically_pure_conductivity_W_per_m_K": 7.7, "conductivity_in_100_nm_grains_W_per_m_K": 5.1, "conductivity_by_axis_within_one_100_nm_grain_W_per_m_K": {"a": 3.6, "b": 3.6, "c": 8.0}, "frequency_below_which_heat_is_carried_in_100_nm_grains_cm-1": {"50%": 86, "90%": 174}, "percent_of_heat_by_the_lowest_three_branches_in_100_nm_grains": 46, "lattice_thermal_diffusivity_mm2_per_s": 2.5, "isochoric_heat_capacity_MJ_per_m3_K": 3.03, "heat_carriers": {"median_free_path_nm": 34, "median_speed_km_per_s": 2.5, "median_lifetime_ps": 14, "percent_of_heat_capacity_that_carries_half_the_heat": 1.2}, "frequency_below_which_heat_is_carried_cm-1": {"50%": 72, "90%": 158}, "percent_of_heat_by_frequency_cm-1": {"0 to 40": 23, "40 to 60": 19, "60 to 80": 16, "80 to 100": 19, "100 to 120": 7, "120 to 140": 4, "140 to 160": 3, "160 to 180": 4, "180 to 200": 3, "over 200": 3}, "percent_of_heat_by_branch": {"1": 20, "2": 18, "3": 19, "4": 4, "5": 8, "6": 8, "7 to 54": 23}, "modes_that_carry_the_most_heat": [{"branch": 3, "at": "q = (1/7, 0, 0)", "equivalent_wavevectors": 4, "frequency_cm-1": 32, "speed_km_per_s": 4.9, "lifetime_ps": 70, "percent_of_heat": 5.3}, {"branch": 3, "at": "q = (0, 0, 1/11)", "equivalent_wavevectors": 2, "frequency_cm-1": 45, "speed_km_per_s": 5.5, "lifetime_ps": 50, "percent_of_heat": 3.0}, {"branch": 3, "at": "q = (1/7, 0, 1/11)", "equivalent_wavevectors": 8, "frequency_cm-1": 55, "speed_km_per_s": 4.6, "lifetime_ps": 23, "percent_of_heat": 3.0}, {"branch": 1, "at": "q = (1/7, 0, 0)", "equivalent_wavevectors": 4, "frequency_cm-1": 20, "speed_km_per_s": 3.2, "lifetime_ps": 73, "percent_of_heat": 2.3}, {"branch": 2, "at": "q = (1/7, 0, 0)", "equivalent_wavevectors": 4, "frequency_cm-1": 21, "speed_km_per_s": 3.6, "lifetime_ps": 55, "percent_of_heat": 2.2}, {"branch": 3, "at": "q = (1/7, 1/7, 0)", "equivalent_wavevectors": 4, "frequency_cm-1": 50, "speed_km_per_s": 5.2, "lifetime_ps": 28, "percent_of_heat": 2.1}, {"branch": 1, "at": "q = (1/7, 0, 1/11)", "equivalent_wavevectors": 8, "frequency_cm-1": 29, "speed_km_per_s": 2.9, "lifetime_ps": 41, "percent_of_heat": 2.1}, {"branch": 2, "at": "q = (1/7, 0, 1/11)", "equivalent_wavevectors": 8, "frequency_cm-1": 32, "speed_km_per_s": 3.2, "lifetime_ps": 32, "percent_of_heat": 2.0}], "heat_capacity_weighted_anharmonic_linewidth_percent_of_frequency": 2.0, "cubic_forces_at_classical_thermal_displacements_percent_of_harmonic": 18, "four_phonon_percent_of_heat_carrying_phonons_scattering": 5, "tunnelling_percent_of_conductivity": 3}, "structure": {"origin_choice": 2, "cell": {"a": 7.551, "c": 3.998}, "sites": [["Ce", "2a", 0.25, 0.25, 0.25], ["Os", "8g", 0.1056, 0.6418, 0.1397], ["B", "8g", 0.0313, 0.9131, 0.1392]], "relaxed_in": "r²SCAN", "starting_structure": "a calculated one from the Materials Project"}, "ground_state": {"method": "r²SCAN", "program": "dft", "energy_above_hull_meV_per_atom": 0, "magnetic_order": "antiferromagnetic"}, "notes_on_the_results": {"notes": ["The conductivity would be 6% higher without four-phonon scattering, and 2% lower in the relaxation-time approximation.", "Our own correction for the longest sound waves, which phono3py's mesh samples poorly, gives 11% of the conductivity.", "The grains' walls are taken to scatter every phonon. The conductivity in grains includes 0.24 W/(m K) of tunnelling, which was calculated again with the walls' scattering added to the modes' widths. The values by axis within one grain include tunnelling.", "Tunnelling isn't calculated again for the mean values without four-phonon scattering and with one isotope of each element, but is held at 0.24 W/(m K).", "By the fitted force constants, the lowest optical mode at Γ is 62 cm⁻¹, moving the atoms mostly along c, with 97% of its kinetic energy on Ce; and the lowest mode of the waves that double the cell, at M, is 42 cm⁻¹, with 49% of its kinetic energy on Os and 48% on Ce. A mode can be low because its atoms are heavy, so these shares needn't show which atom is held most loosely.", "The fitted force constants give no imaginary phonon.", "Its harmonic spectrum, by frozen waves, isn't settled, since shifts of the atoms by about 0.003 Å changed the energy or the moments by more than harmonic forces allow. So its stability isn't known, and the same may have spoilt the numbers here.", "The remaining notes are on the crystal's structure and ground state.", "DFT often gives a metal weak moments that the real one lacks, so this one's may not be real."]}, "run_times": {"this_property": ["Drawing of randomly displaced supercells: 3 s on 4 vCPUs (AMD EPYC).", "r²SCAN single point, 8 runs (spin-polarised): from 8 s (108 atoms, 18 k-points) to 12 s (180 atoms, 12 k-points) on one H100 GPU, summing to 75 s.", "r²SCAN single point, 34 runs (spin-polarised): from 2.1 min (108 atoms, 18 k-points) to 17 min (180 atoms, 18 k-points) on 16 vCPUs, summing to 2.8 h.", "r²SCAN single point, 2 runs (180 atoms, 32 k-points, spin-polarised): 7.8 to 8.9 min each on 32 vCPUs (AMD EPYC).", "phono3py and FourPhonon, phonon Boltzmann transport with three-phonon scattering and randomly sampled four-phonon processes, after a fit of force constants to given forces (18 atoms, 539 three-phonon q-points): 5.2 min on 16 vCPUs (AMD EPYC).", "Together these used 55 vCPU-hours and 75 s of an H100."]}}